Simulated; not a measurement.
{"series": "A free film of a compound in the phase layered hexagonal (P6₃/mmc) with (0001) faces, 10 layers of cations thick, at its crystal's own lattice, bare", "what_changes": "the compound", "about": "These values are gathered from the members' own records, and the series may have further members that aren't given here. A pair of members is compared in the methods that have both. The methods disagree on it if two put it in opposite orders, each by more than any stated margin, and it's otherwise too close to tell if one is within that margin. Signs are counted likewise. A percentage is null where the mean size is within the margin. Agreement between methods doesn't show that they're right.", "quantities": [{"quantity": "the mean surface energy of its two faces, in J/m²", "methods_and_checks": ["Single points, in VASP unless another code is named, on r²SCAN+rVV10 structures that the learned potential PET-MAD searched, at 0 K with static nuclei. One-shot HSE06 is HSE06's energy and levels on r²SCAN+rVV10's orbitals, without self-consistency. r²SCAN+rVV10's bare surface energies, as means over Wulff shapes, against 17 measured on oxides, nearly all by calorimetry on powders: 28% off on average (our mark is 25%), and 7 are too large in size; the changes between them are 79% off (mark 50%), and 37 of 49 go the right way. This missed our marks. The measurements disagree too: monoclinic ZrO2 has 3.45 J/m² by its heat of solution (Radha et al., 2009), and 1.93 by that of adsorbing water (Drazin and Castro, 2015). r²SCAN+rVV10's shifts of the outer atoms, against 18 from diffraction on TiO2, Al2O3, MgO and ZnO: 64% off on average (our mark is 40%), and 12 are too large in size; 16 of 18 have the right sign. This missed our marks. A search with twice the effort, from another seed, found a lower form, by over 0.02 J/m², in 0 of 40 bare films that keep their phase. The largest gain was 0.00 J/m², or 0% of their mean surface energy. The records give the forms so found, but a film with no such start may have missed as much."], "members": [{"member": "GaN", "r²SCAN+rVV10": 0.641, "r²SCAN": 0.408, "PBEsol": 0.398, "LDA": 0.527, "one-shot HSE06": 0.319}, {"member": "ZnO", "r²SCAN+rVV10": 0.735, "r²SCAN": 0.536, "PBEsol": 0.466, "LDA": 0.647, "one-shot HSE06": 0.378}], "agreement": {"margin": 0.02, "all methods": {"on_each_member's_sign": {"agree": 2, "disagree": 0}, "on_each_pair's_order": {"agree": 1, "disagree": 0}}, "r²SCAN against r²SCAN+rVV10": {"on_each_member's_sign": {"agree": 2, "disagree": 0}, "on_each_pair's_order": {"agree": 1, "disagree": 0}, "mean_difference": -0.216, "mean_absolute_difference_as_percent_of_the_mean_size": 31.4, "mean_absolute_difference_in_changes_between_members_as_percent_of_their_mean_size": 36.2}, "PBEsol against r²SCAN+rVV10": {"on_each_member's_sign": {"agree": 2, "disagree": 0}, "on_each_pair's_order": {"agree": 1, "disagree": 0}, "mean_difference": -0.256, "mean_absolute_difference_as_percent_of_the_mean_size": 37.2, "mean_absolute_difference_in_changes_between_members_as_percent_of_their_mean_size": 27.7}, "LDA against r²SCAN+rVV10": {"on_each_member's_sign": {"agree": 2, "disagree": 0}, "on_each_pair's_order": {"agree": 1, "disagree": 0}, "mean_difference": -0.101, "mean_absolute_difference_as_percent_of_the_mean_size": 14.7, "mean_absolute_difference_in_changes_between_members_as_percent_of_their_mean_size": 27.7}, "one-shot HSE06 against r²SCAN+rVV10": {"on_each_member's_sign": {"agree": 2, "disagree": 0}, "on_each_pair's_order": {"agree": 1, "disagree": 0}, "mean_difference": -0.34, "mean_absolute_difference_as_percent_of_the_mean_size": 49.3, "mean_absolute_difference_in_changes_between_members_as_percent_of_their_mean_size": 37.2}}}, {"quantity": "the film's energy over the compound's usual crystal, in meV per cation", "methods_and_checks": ["Single points, in VASP unless another code is named, on r²SCAN+rVV10 structures that the learned potential PET-MAD searched, at 0 K with static nuclei. One-shot HSE06 is HSE06's energy and levels on r²SCAN+rVV10's orbitals, without self-consistency. r²SCAN+rVV10's bare surface energies, as means over Wulff shapes, against 17 measured on oxides, nearly all by calorimetry on powders: 28% off on average (our mark is 25%), and 7 are too large in size; the changes between them are 79% off (mark 50%), and 37 of 49 go the right way. This missed our marks. The measurements disagree too: monoclinic ZrO2 has 3.45 J/m² by its heat of solution (Radha et al., 2009), and 1.93 by that of adsorbing water (Drazin and Castro, 2015). r²SCAN+rVV10's shifts of the outer atoms, against 18 from diffraction on TiO2, Al2O3, MgO and ZnO: 64% off on average (our mark is 40%), and 12 are too large in size; 16 of 18 have the right sign. This missed our marks. A search with twice the effort, from another seed, found a lower form, by over 0.02 J/m², in 0 of 40 bare films that keep their phase. The largest gain was 0.00 J/m², or 0% of their mean surface energy. The records give the forms so found, but a film with no such start may have missed as much."], "members": [{"member": "GaN", "r²SCAN+rVV10": 567.4, "r²SCAN": 546.7, "PBEsol": 518.1, "LDA": 549.4, "one-shot HSE06": 532.6}, {"member": "ZnO", "r²SCAN+rVV10": 199.7, "r²SCAN": 186.1, "PBEsol": 181.6, "LDA": 205.4, "one-shot HSE06": 177.9}], "agreement": {"margin": 3.0, "all methods": {"on_each_member's_sign": {"agree": 2, "disagree": 0}, "on_each_pair's_order": {"agree": 1, "disagree": 0}}, "r²SCAN against r²SCAN+rVV10": {"on_each_member's_sign": {"agree": 2, "disagree": 0}, "on_each_pair's_order": {"agree": 1, "disagree": 0}, "mean_difference": -17.1, "mean_absolute_difference_as_percent_of_the_mean_size": 4.5, "mean_absolute_difference_in_changes_between_members_as_percent_of_their_mean_size": 1.9}, "PBEsol against r²SCAN+rVV10": {"on_each_member's_sign": {"agree": 2, "disagree": 0}, "on_each_pair's_order": {"agree": 1, "disagree": 0}, "mean_difference": -33.7, "mean_absolute_difference_as_percent_of_the_mean_size": 8.8, "mean_absolute_difference_in_changes_between_members_as_percent_of_their_mean_size": 8.5}, "LDA against r²SCAN+rVV10": {"on_each_member's_sign": {"agree": 2, "disagree": 0}, "on_each_pair's_order": {"agree": 1, "disagree": 0}, "mean_difference": -6.15, "mean_absolute_difference_as_percent_of_the_mean_size": 3.1, "mean_absolute_difference_in_changes_between_members_as_percent_of_their_mean_size": 6.4}, "one-shot HSE06 against r²SCAN+rVV10": {"on_each_member's_sign": {"agree": 2, "disagree": 0}, "on_each_pair's_order": {"agree": 1, "disagree": 0}, "mean_difference": -28.3, "mean_absolute_difference_as_percent_of_the_mean_size": 7.4, "mean_absolute_difference_in_changes_between_members_as_percent_of_their_mean_size": 3.5}}}, {"quantity": "the film's gap, in eV", "methods_and_checks": ["Single points, in VASP unless another code is named, on r²SCAN+rVV10 structures that the learned potential PET-MAD searched, at 0 K with static nuclei. One-shot HSE06 is HSE06's energy and levels on r²SCAN+rVV10's orbitals, without self-consistency. The crystals' ionisation energies in HSE06, one-shot or self-consistent, against 9 from photoemission on oxides and GaN: 7% off on average (our mark is 10%), and 3 are too large in size; the changes between them are 71% off (mark 50%), and 24 of 27 go the right way. This missed our marks. A search with twice the effort, from another seed, found a lower form, by over 0.02 J/m², in 0 of 40 bare films that keep their phase. The largest gain was 0.00 J/m², or 0% of their mean surface energy. The records give the forms so found, but a film with no such start may have missed as much. One-shot gaps are wider than self-consistent ones by 10% in TiO2, 32% in CeO2, and within 5% of them in our other compounds that had both."], "members": [{"member": "GaN", "r²SCAN+rVV10": 2.07, "one-shot HSE06": 2.83}, {"member": "ZnO", "r²SCAN+rVV10": 1.57, "one-shot HSE06": 2.91}], "agreement": {"margin": 0.05, "one-shot HSE06 against r²SCAN+rVV10": {"on_each_member's_sign": {"agree": 2, "disagree": 0}, "on_each_pair's_order": {"agree": 0, "disagree": 1}, "mean_difference": 1.05, "mean_absolute_difference_as_percent_of_the_mean_size": 57.7, "mean_absolute_difference_in_changes_between_members_as_percent_of_their_mean_size": 116.0}}}, {"quantity": "the crystal's ionisation energy through the film's faces, as their mean, in eV", "methods_and_checks": ["Single points, in VASP unless another code is named, on r²SCAN+rVV10 structures that the learned potential PET-MAD searched, at 0 K with static nuclei. One-shot HSE06 is HSE06's energy and levels on r²SCAN+rVV10's orbitals, without self-consistency. The crystals' ionisation energies in HSE06, one-shot or self-consistent, against 9 from photoemission on oxides and GaN: 7% off on average (our mark is 10%), and 3 are too large in size; the changes between them are 71% off (mark 50%), and 24 of 27 go the right way. This missed our marks. A search with twice the effort, from another seed, found a lower form, by over 0.02 J/m², in 0 of 40 bare films that keep their phase. The largest gain was 0.00 J/m², or 0% of their mean surface energy. The records give the forms so found, but a film with no such start may have missed as much. One-shot gaps are wider than self-consistent ones by 10% in TiO2, 32% in CeO2, and within 5% of them in our other compounds that had both."], "members": [{"member": "GaN", "r²SCAN+rVV10": 5.01, "one-shot HSE06": 5.47}, {"member": "ZnO", "r²SCAN+rVV10": 5.7, "one-shot HSE06": 6.69}], "agreement": {"margin": 0.05, "one-shot HSE06 against r²SCAN+rVV10": {"on_each_member's_sign": {"agree": 2, "disagree": 0}, "on_each_pair's_order": {"agree": 1, "disagree": 0}, "mean_difference": 0.725, "mean_absolute_difference_as_percent_of_the_mean_size": 13.5, "mean_absolute_difference_in_changes_between_members_as_percent_of_their_mean_size": 76.8}}}, {"quantity": "the mean surface stress, in N/m", "methods_and_checks": ["Single points, in VASP unless another code is named, on r²SCAN+rVV10 structures that the learned potential PET-MAD searched, at 0 K with static nuclei. One-shot HSE06 is HSE06's energy and levels on r²SCAN+rVV10's orbitals, without self-consistency. It hasn't been checked against measurements. A search with twice the effort, from another seed, found a lower form, by over 0.02 J/m², in 0 of 40 bare films that keep their phase. The largest gain was 0.00 J/m², or 0% of their mean surface energy. The records give the forms so found, but a film with no such start may have missed as much."], "members": [{"member": "GaN", "r²SCAN+rVV10": 2.11}, {"member": "ZnO", "r²SCAN+rVV10": 2.71}]}]}